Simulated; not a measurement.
{"series": "Core levels of the products of the adsorption of H2Se on monoclinic HfO₂(-111)", "what_changes": "how the surface is ended", "about": "These values are gathered from the members' own records, and the series may have further members that aren't given here. A pair of members is compared in the methods that have both. The methods disagree on it if two put it in opposite orders, each by more than any stated margin, and it's otherwise too close to tell if one is within that margin. Signs are counted likewise. A percentage is null where the mean size is within the margin. Agreement between methods doesn't show that they're right.", "quantities": [{"quantity": "Se 3d5/2 binding energy from the clean face's vacuum level, in eV", "methods_and_checks": ["Plane-wave PAW DFT in VASP 6.6.1, as the difference of total energies with and without a core hole, corrected on a surface for the hole's periodic images. Each functional takes the same structure, which r²SCAN+rVV10 in our DFT code relaxed, mostly from a learned potential's proposal. Each element's binding energies are tied to one measured line, so the functionals' agreement on their size shows little, and it's their changes between members that test them. The runs have a frozen core, and on our test molecules r²SCAN's 2p shifts of Al, Si, P and S were on average 6 to 7% larger than all-electron PySCF's, by up to 0.6 eV, and some metals' were off by as large a share or more. A small shift whose initial- and final-state parts nearly cancel can be off by a larger one. A member with unlike atoms of an element gives the sort that its note names. Unless the quantity names an element, that atom can be of another element from one member to the next, as the one that binds comes first. Outside metals each face has its own zero, its vacuum level, so a change of binding energy between faces includes that of their potentials, and spectra wouldn't show it as it stands. Members can differ in their site and coverage, and their own records have the known errors."], "members": [{"member": "bare monoclinic HfO₂(-111)", "note": "3d5/2 of Se in HSe, bonded to H, and to 2 Hf of the surface; its sort is unchecked against measurements", "r²SCAN": 59.5, "HSE06": 59.55, "PBEsol": 59.33}, {"member": "hydroxylated monoclinic HfO₂(-111), with 2.3 terminal OH and 2.3 bridging OH per nm²", "note": "3d5/2 of Se in HSe, bonded to H, and to Hf of the surface; its sort is unchecked against measurements", "r²SCAN": 59.01, "HSE06": 59.02, "PBEsol": 58.83}], "agreement": {"margin": 0.1, "all methods": {"on_each_member's_sign": {"agree": 2, "disagree": 0}, "on_each_pair's_order": {"agree": 1, "disagree": 0}}, "HSE06 against r²SCAN": {"on_each_member's_sign": {"agree": 2, "disagree": 0}, "on_each_pair's_order": {"agree": 1, "disagree": 0}, "mean_difference": 0.03, "mean_absolute_difference_as_percent_of_the_mean_size": 0.1, "mean_absolute_difference_in_changes_between_members_as_percent_of_their_mean_size": 8.2}, "PBEsol against r²SCAN": {"on_each_member's_sign": {"agree": 2, "disagree": 0}, "on_each_pair's_order": {"agree": 1, "disagree": 0}, "mean_difference": -0.175, "mean_absolute_difference_as_percent_of_the_mean_size": 0.3, "mean_absolute_difference_in_changes_between_members_as_percent_of_their_mean_size": 2.0}}}, {"quantity": "shift from free H2Se's Se bonded to 2 H, in eV", "methods_and_checks": ["Plane-wave PAW DFT in VASP 6.6.1, as the difference of total energies with and without a core hole, corrected on a surface for the hole's periodic images. Each functional takes the same structure, which r²SCAN+rVV10 in our DFT code relaxed, mostly from a learned potential's proposal. Each element's binding energies are tied to one measured line, so the functionals' agreement on their size shows little, and it's their changes between members that test them. The runs have a frozen core, and on our test molecules r²SCAN's 2p shifts of Al, Si, P and S were on average 6 to 7% larger than all-electron PySCF's, by up to 0.6 eV, and some metals' were off by as large a share or more. A small shift whose initial- and final-state parts nearly cancel can be off by a larger one. A member with unlike atoms of an element gives the sort that its note names. Unless the quantity names an element, that atom can be of another element from one member to the next, as the one that binds comes first. Outside metals each face has its own zero, its vacuum level, so a change of binding energy between faces includes that of their potentials, and spectra wouldn't show it as it stands. Members can differ in their site and coverage, and their own records have the known errors."], "members": [{"member": "bare monoclinic HfO₂(-111)", "note": "3d5/2 of Se in HSe, bonded to H, and to 2 Hf of the surface; counted from free H2Se's Se bonded to 2 H; its sort is unchecked against measurements", "r²SCAN": -2.97, "HSE06": -2.93, "PBEsol": -2.88}, {"member": "hydroxylated monoclinic HfO₂(-111), with 2.3 terminal OH and 2.3 bridging OH per nm²", "note": "3d5/2 of Se in HSe, bonded to H, and to Hf of the surface; counted from free H2Se's Se bonded to 2 H; its sort is unchecked against measurements", "r²SCAN": -3.47, "HSE06": -3.45, "PBEsol": -3.38}], "agreement": {"margin": 0.1, "all methods": {"on_each_member's_sign": {"agree": 2, "disagree": 0}, "on_each_pair's_order": {"agree": 1, "disagree": 0}}, "HSE06 against r²SCAN": {"on_each_member's_sign": {"agree": 2, "disagree": 0}, "on_each_pair's_order": {"agree": 1, "disagree": 0}, "mean_difference": 0.03, "mean_absolute_difference_as_percent_of_the_mean_size": 0.9, "mean_absolute_difference_in_changes_between_members_as_percent_of_their_mean_size": 4.0}, "PBEsol against r²SCAN": {"on_each_member's_sign": {"agree": 2, "disagree": 0}, "on_each_pair's_order": {"agree": 1, "disagree": 0}, "mean_difference": 0.09, "mean_absolute_difference_as_percent_of_the_mean_size": 2.8, "mean_absolute_difference_in_changes_between_members_as_percent_of_their_mean_size": 0.0}}}, {"quantity": "shift from the substrate's own line, of a surface atom that the species has changed, in eV", "methods_and_checks": ["Plane-wave PAW DFT in VASP 6.6.1, as the difference of total energies with and without a core hole, corrected on a surface for the hole's periodic images. Each functional takes the same structure, which r²SCAN+rVV10 in our DFT code relaxed, mostly from a learned potential's proposal. Each element's binding energies are tied to one measured line, so the functionals' agreement on their size shows little, and it's their changes between members that test them. The runs have a frozen core, and on our test molecules r²SCAN's 2p shifts of Al, Si, P and S were on average 6 to 7% larger than all-electron PySCF's, by up to 0.6 eV, and some metals' were off by as large a share or more. A small shift whose initial- and final-state parts nearly cancel can be off by a larger one. A member with unlike atoms of an element gives the sort that its note names. Unless the quantity names an element, that atom can be of another element from one member to the next, as the one that binds comes first. Outside metals each face has its own zero, its vacuum level, so a change of binding energy between faces includes that of their potentials, and spectra wouldn't show it as it stands. Members can differ in their site and coverage, and their own records have the known errors."], "members": [{"member": "bare monoclinic HfO₂(-111)", "note": "4f7/2 of surface Hf bonded to 6 O, and to Se of the species; its sort is unchecked against measurements", "r²SCAN": 0.0, "HSE06": 0.01, "PBEsol": 0.01}, {"member": "hydroxylated monoclinic HfO₂(-111), with 2.3 terminal OH and 2.3 bridging OH per nm²", "note": "4f7/2 of surface Hf bonded to 6 O, and to Se of the species; its sort is unchecked against measurements", "r²SCAN": -0.04, "HSE06": -0.03, "PBEsol": -0.03}], "agreement": {"margin": 0.1, "all methods": {"on_each_member's_sign": {"agree": 0, "disagree": 0, "too_close_to_tell": 2}, "on_each_pair's_order": {"agree": 0, "disagree": 0, "too_close_to_tell": 1}}, "HSE06 against r²SCAN": {"on_each_member's_sign": {"agree": 0, "disagree": 0, "too_close_to_tell": 2}, "on_each_pair's_order": {"agree": 0, "disagree": 0, "too_close_to_tell": 1}, "mean_difference": 0.01, "mean_absolute_difference_as_percent_of_the_mean_size": null, "mean_absolute_difference_in_changes_between_members_as_percent_of_their_mean_size": null}, "PBEsol against r²SCAN": {"on_each_member's_sign": {"agree": 0, "disagree": 0, "too_close_to_tell": 2}, "on_each_pair's_order": {"agree": 0, "disagree": 0, "too_close_to_tell": 1}, "mean_difference": 0.01, "mean_absolute_difference_as_percent_of_the_mean_size": null, "mean_absolute_difference_in_changes_between_members_as_percent_of_their_mean_size": null}}}]}